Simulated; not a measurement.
{"formula": "MgFePd4Ga2", "space_group": "P4/mmm", "property": "orbital make-up of the electronic states", "method": {"name": "r²SCAN, with Löwdin's projections of the states", "program": "our DFT code", "known_error": "In our tests on 61 crystals, our DFT code and VASP agreed within 0.05 eV on a centre and 1 point on a share nine times in ten, but another choice of orbitals often changes a share by 10 to 60% of itself, and typically moves a centre by 0.1 eV, or by 0.3 for an early metal's d and 0.7 for a metal's p."}, "notes": ["Our DFT code projects the states on free atoms' orbitals, made orthogonal by Löwdin's method, and our own script averages over energy, so counts and shares are approximate.", "A shell's centre is the mean energy of the middle 80% of its filled states, over all its element's atoms, and its marks are the means around their 10% and 90% points. Its count includes its share of the bonds, so a formally empty shell has one too.", "Energies are from the Fermi level, and states are counted down to −12 eV, or −17 for Ga 4s and Ga 4p. A shell may have gaps between its marks, so its centre is a mean and needn't be a level. Weight in a distant band can pull a mark far out, and the centre too.", "Densities of states are of both spins, and are converged to about 5%, except beside narrow peaks and in dips. Those at the Fermi level are averaged over about 0.1 eV, so beside a steep edge they take in its tail.", "The rest of the states lies in shells that aren't named, such as most elements' outer s, or in no orbital, as between the atoms. Most metals' empty p shells aren't projected on, so their neighbours' counts and shares take in part of that weight.", "The remaining notes are on the crystal's structure and ground state.", "r²SCAN puts the magnetic metals Cr, Fe and Co too low in energy beside many of their compounds, so one that has been made can seem unstable, most of all where that element is among its competing phases.", "r²SCAN can give a metal moments that are too large, or that the real one lacks, and can choose the wrong order."], "structure": {"cell": {"a": 4.378, "c": 6.06}, "sites": [["Mg", "1a", 0, 0, 0], ["Fe", "1d", 0.5, 0.5, 0.5], ["Pd", "4i", 0, 0.5, 0.259], ["Ga", "1b", 0, 0, 0.5], ["Ga", "1c", 0.5, 0.5, 0]], "relaxed_in": "r²SCAN", "starting_structure": "a calculated one from the Open Quantum Materials Database"}, "values": {"filled_shells": {"Fe 3d": {"electrons_per_atom": 6.5, "centre_eV": -3.51, "lower_mark_eV": -5.3, "upper_mark_eV": -0.8}, "Pd 4d": {"electrons_per_atom": 9.4, "centre_eV": -3.58, "lower_mark_eV": -5.3, "upper_mark_eV": -2.0}, "Ga 4s": {"electrons_per_atom": 1.2, "centre_eV": -7.27, "lower_mark_eV": -9.0, "upper_mark_eV": -2.2}, "Ga 4p": {"electrons_per_atom": 2.5, "centre_eV": -3.64, "lower_mark_eV": -6.2, "upper_mark_eV": -0.4}}, "states_at_the_fermi_level_per_eV_per_atom": 0.47, "mean_states_per_eV_per_atom_in_ranges_from_the_fermi_level": {"−1.5 to 0 eV": 0.4, "−0.3 to 0 eV": 0.56, "0 to 0.3 eV": 0.41, "0 to 1.5 eV": 0.47}, "shares_at_the_fermi_level_percent": {"Pd 4d": 30, "Fe 3d": 27, "Ga 4p": 26, "Ga 4s": 3, "the rest": 13}, "states_at_the_fermi_level_per_eV_per_atom_of_its_element": {"Fe 3d": 1.01, "Pd 4d": 0.28, "Ga 4s": 0.062, "Ga 4p": 0.49}}, "ground_state": {"method": "r²SCAN", "program": "our DFT code", "energy_above_hull_meV_per_atom": 56, "magnetic_order": "antiferromagnetic"}, "notes_on_the_results": {"notes": ["Within 1.5 eV of the Fermi level the density of states, per eV and atom and averaged over about 0.1 eV, is highest (0.61) at −0.35 eV. Within 1.5 eV of the Fermi level it is lowest (0.20) at −1.20 eV."]}, "run_times": {"this_property": ["Our DFT code, r²SCAN single point with density of states (16 atoms, 192 k-points, 1,350-point k-mesh for the density of states, spin-polarised): 24 s on 16 vCPUs (AMD EPYC)."]}}